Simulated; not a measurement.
{"formula": "RbTlWS4", "space_group": "P2_1/m", "property": "spin–orbit splittings at the band edges", "method": {"name": "r²SCAN with spin–orbit coupling", "program": "dft", "known_error": "In our tests on 11 semiconductors with no atom heavier than tellurium, r²SCAN's split-off energies were typically 5% under the measured ones (in Carrier and Wei, arXiv:cond-mat/0403409), while its gaps are usually too narrow, and its spin splittings have had only one test against measurement (Sakano et al., arXiv:1205.3005)."}, "notes": ["The bands, and so the gap, were made self-consistent with spin–orbit coupling, with no atom moved.", "The crystal has an inversion, which with time reversal keeps every level twofold, so no band's spins are split.", "Coordinates of k are in the reciprocal axes of the conventional cell.", "The remaining notes are on the crystal's structure and ground state.", "The gap in r²SCAN+rVV10 is typically 20 to 30% too narrow, by our tests."], "caution": "The crystal's structure or ground state is in some doubt; see the notes after the results.", "structure": {"cell": {"a": 6.803, "b": 6.903, "c": 9.358, "beta": 109.6}, "sites": [["Rb", "2e", 0.2028, 0.25, 0.0202], ["Tl", "2e", 0.3078, 0.25, 0.5807], ["W", "2e", 0.8194, 0.25, 0.2297], ["S", "2e", 0.5858, 0.25, 0.3434], ["S", "2e", 0.674, 0.25, 0.981], ["S", "4f", -0.0224, 0.0036, 0.6971]], "relaxed_in": "r²SCAN+rVV10", "starting_structure": "a calculated one from the Alexandria database"}, "values": {"r²SCAN_gap_without_the_coupling_eV": 2.26, "r²SCAN_gap_with_the_coupling_eV": 2.21, "valence_top_at": "zone-boundary point k = (0.5, 0, 0)", "conduction_bottom_at": "near k = (0.06, 0, 0.21)", "valence_spin_splitting_meV": 0, "valence_spin_splitting_coefficient_α_eV_Å": 0, "conduction_spin_splitting_meV": 0, "conduction_spin_splitting_coefficient_α_eV_Å": 0}, "ground_state": {"method": "r²SCAN+rVV10", "program": "dft", "energy_above_hull_meV_per_atom": 19, "magnetic_order": "none"}, "notes_on_the_results": {"notes": ["Without the coupling, neither edge is a threefold level that lies clear of the other bands, so no split-off energy is given.", "The remaining notes are on the crystal's structure and ground state.", "The crystal's relaxation moved far from the starting structure."]}, "run_times": {"this_property": ["r²SCAN single point, 2 runs (14 atoms): 14 s (24 k-points) and 31 s (96 k-points) on 4 vCPUs (Intel Xeon).", "r²SCAN single point with band energies (14 atoms, 24 k-points, bands at 85 k-points): 9 s on 16 vCPUs (AMD EPYC).", "r²SCAN single point with band energies, 4 runs (14 atoms, 24 k-points): from 16 s (bands at 10 k-points) to 23 s (bands at 31 k-points) on 4 vCPUs (Intel Xeon), summing to 77 s.", "r²SCAN+SOC single point with band energies (14 atoms, 24 k-points, with a search for the band edges over many further k-points): 13 s on 16 vCPUs (AMD EPYC).", "Together these used 14 vCPU-minutes."]}}